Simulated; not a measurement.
{"material": "amorphous SiO₂/largely crystalline HfO₂ with an oxide layer of 75% Sm and 25% Ti", "family": "dipole layers between amorphous silica and largely crystalline hafnia", "design": {"dopant": "Ti", "codopant": "Sm", "share": 75}, "added_cations_1e14_per_cm2": {"Sm": 5.44, "Ti": 1.81}, "method": "Learned potentials made this structure. NEP89 quenched the two films, and PET-MAD relaxed them, and then, with every mass set to 25 u, melted the middle of the stack at 5000 K, held it at 3200 K for 4.5 ps, cooled it to 1400 K in 9 ps and then to 100 K, and relaxed it. r²SCAN in our DFT code at 500 eV (PAW, Γ point, dipole correction) then relaxed it for up to 12 steps, towards 0.12 eV/Å. Atoms tagged 0 stayed where the potentials put them, and those tagged 2 moved as one body. The undoped stacks' and crystalline oxides' values were calculated beforehand in our DFT code, with the same PAW files. A threshold shift is the vacuum step of a blank, which is the same stack with a layer of HfO₂, less this stack's. The learned potential is poor for open 4f shells, so it melted Y in place of Sm, and only the DFT relaxation tells the two apart. There Sm is trivalent, with its 4f electrons held in the core, so their levels are left out of the gap.", "check_against_measurements": "This method missed its check: for six elements, differences between mean shifts were 0.32 V off, where 0.25 was allowed and predicting no change gives 0.44. That supports a large change's direction, and not its size. The other quantities are unchecked. No measured shift was compared for Sm. Measured with Ti alone, in other stacks: about +0.25 V for 1 nm of its oxide (Maeng et al., Applied Physics Letters 96, 082905, 2010).", "limits": "There is no silicon channel, gate metal or fixed charge, and the layer was put at the interface by hand. The potentials have no explicit long-range electrostatics. PET-MAD's energies favour large dipoles more than r²SCAN's do, so it probably exaggerates differences between layers. The slab's free faces can set its gap. The melt's height is fixed by an assumed volume for each oxide, which the added thickness mostly repeats.", "note": "This is one small glass. Its step scatters from glass to glass by 0.6 to 1.2 V, depending on the layer, so only the mean of many is a prediction. A state's shares are as our DFT code divides it among the atoms, and another division would give other shares.", "caution": "Some of these results are doubtful; see the notes after them.", "zero_of_the_shifts": "The blank only adds HfO₂ to HfO₂, which should shift nothing, yet its vacuum step lies 0.26 ± 0.05 V from that of the stack with no layer, for an unknown cause. So the zero of these shifts is unsure by about that much, and those from the blank were mostly more negative than the measured ones.", "threshold_shift_of_all_cells_V": {"mean": -0.375, "standard_error": 0.073, "cells": 128, "mean_from_the_stack_with_no_layer": -0.11}, "r2SCAN": {"vacuum_step_hafnia_less_silica_eV": -1.985, "slab_gap_eV": 2.965, "highest_filled_state_shares": {"O": 0.96, "Si": 0.03, "Hf": 0.0, "Ti": 0.0, "Sm": 0.01}, "lowest_empty_state_shares": {"O": 0.21, "Si": 0.0, "Hf": 0.04, "Ti": 0.73, "Sm": 0.01}, "threshold_shift_V": 0.696, "largest_force_left_eV_per_angstrom": 0.806, "dopants": {"Sm": {"effective_coordination_number": 5.16, "oxygen_bond_angstrom": 2.304, "share_of_its_oxygens_on_Si": 0.3, "share_of_its_oxygens_on_Hf": 0.7}, "Ti": {"effective_coordination_number": 4.35, "oxygen_bond_angstrom": 1.867, "share_of_its_oxygens_on_Si": 0.11, "share_of_its_oxygens_on_Hf": 0.67}}, "Si_O_Si_bridges": 42, "oxygens_on_one_Si": 12, "O_O_bonds": 0}, "structure_from_the_learned_potentials": {"cell_angstrom": [10.5, 10.5, 29.0], "elements": "O O O Si O Si Si Si Si O O O Si O O Si O O Si O Si O O Si O Si O Si O Si O O O O O Si O O Si O Si O O O O O O Si O O O O O O O Si O Si Si Si Si O Si O O O O O Si O O O O Hf O Hf Hf O O O O O O O O O Hf Hf O O O Hf O Hf O O O O Hf O Hf O O O Hf O Hf Hf O O O O Hf Hf Hf O Hf Hf O Hf O O O Hf Hf Hf O O O Hf O Hf O O O O O O O O Hf O O O Ti Ti O O Sm O O O O O O O O Sm O O O Sm Sm Sm Sm", "tags": "101001111001011111000011000010001111110101010010000100011110101101010100221221221222211121211122222122112111212212211112111122121221112121111222111111111111111111111", "positions_angstrom": [[2.91, 5.184, 10.019], [8.64, 5.703, 7.43], [2.274, 9.824, 9.04], [5.654, 4.928, 6.62], [6.681, 10.021, 8.729], [6.006, 0.974, 9.012], [0.358, 4.144, 11.758], [2.061, 4.891, 15.069], [1.618, 4.821, 9.164], [6.353, 4.644, 8.066], [8.553, 8.902, 7.311], [0.666, 2.58, 12.106], [1.719, 0.686, 8.411], [8.26, 0.621, 11.924], [5.53, 4.088, 10.869], [9.356, 10.13, 11.289], [4.687, 0.727, 9.942], [0.405, 0.037, 11.67], [2.967, 1.622, 5.841], [2.766, 3.223, 5.53], [8.082, 9.222, 8.809], [2.188, 3.916, 7.899], [7.82, 7.849, 9.657], [1.336, 1.371, 11.3], [8.873, 7.211, 5.282], [7.969, 4.474, 8.276], [9.904, 9.843, 5.27], [2.728, 4.519, 6.484], [1.546, 5.136, 12.294], [0.227, 0.651, 5.811], [0.451, 7.987, 6.652], [4.494, 1.259, 5.348], [7.434, 3.093, 12.223], [9.184, 10.068, 9.674], [8.088, 4.308, 9.877], [2.709, 8.289, 9.311], [1.318, 1.584, 9.696], [6.226, 8.532, 11.634], [8.563, 2.838, 5.888], [2.91, 1.432, 11.781], [8.208, 5.837, 5.859], [6.934, 1.993, 9.865], [2.876, 1.287, 7.436], [5.598, 1.22, 12.364], [8.455, 3.114, 7.502], [5.592, 3.574, 5.754], [7.453, 1.35, 14.275], [9.53, 8.482, 6.098], [0.432, 0.506, 7.427], [6.58, 5.996, 5.812], [1.726, 0.815, 5.149], [1.735, 7.815, 10.529], [4.114, 5.325, 6.745], [0.811, 6.047, 8.438], [7.326, 1.817, 5.473], [7.632, 7.793, 11.27], [3.959, 9.666, 12.044], [4.328, 0.666, 11.526], [4.633, 8.306, 11.444], [1.43, 6.865, 7.186], [7.173, 1.533, 12.738], [1.761, 5.754, 6.035], [6.94, 3.425, 10.653], [9.581, 4.587, 12.584], [8.563, 4.352, 5.203], [3.931, 7.103, 12.301], [5.712, 1.647, 7.587], [4.247, 8.182, 9.876], [5.797, 2.002, 6.016], [7.473, 6.334, 11.88], [2.737, 7.598, 7.816], [9.898, 2.016, 5.507], [8.314, 3.065, 22.037], [9.787, 10.064, 23.422], [3.346, 5.103, 14.086], [9.789, 3.064, 23.422], [1.95, 8.314, 22.319], [6.982, 8.382, 20.104], [0.583, 4.812, 23.79], [3.063, 6.564, 22.034], [6.818, 2.978, 18.204], [5.784, 6.566, 21.84], [8.642, 1.316, 23.85], [3.391, 4.814, 23.848], [8.312, 6.568, 22.038], [4.379, 4.87, 20.011], [5.442, 3.068, 19.709], [9.915, 6.635, 15.951], [0.582, 8.315, 23.792], [1.139, 6.296, 14.936], [5.783, 10.065, 21.841], [5.625, 10.058, 19.7], [4.084, 3.204, 18.176], [0.294, 6.596, 19.709], [0.537, 3.064, 21.834], [5.831, 1.314, 23.797], [3.065, 3.065, 22.034], [8.643, 8.317, 23.851], [4.537, 3.063, 23.424], [3.533, 0.734, 15.915], [7.2, 1.316, 22.326], [3.39, 1.315, 23.847], [4.407, 8.312, 19.892], [1.654, 6.607, 18.222], [7.202, 4.816, 22.324], [2.931, 4.985, 16.441], [5.56, 6.558, 19.725], [0.602, 10.081, 19.768], [0.534, 10.063, 21.835], [6.866, 4.863, 20.179], [0.535, 6.565, 21.835], [8.644, 4.817, 23.85], [8.204, 8.237, 18.329], [7.198, 8.316, 22.327], [1.952, 4.813, 22.319], [4.264, 6.454, 18.066], [2.965, 4.838, 18.483], [3.01, 8.209, 18.368], [9.722, 4.886, 19.977], [4.534, 10.064, 23.425], [1.731, 8.273, 20.199], [9.733, 8.51, 19.614], [1.697, 4.728, 20.122], [7.899, 5.276, 13.451], [1.951, 1.315, 22.318], [9.788, 6.565, 23.422], [9.489, 6.586, 18.025], [5.832, 4.814, 23.794], [1.689, 1.382, 20.147], [4.535, 6.563, 23.424], [5.786, 3.064, 21.84], [8.17, 1.493, 18.448], [8.838, 6.723, 14.374], [6.856, 6.73, 18.086], [3.39, 8.314, 23.846], [4.486, 1.218, 19.759], [0.582, 1.316, 23.79], [6.994, 1.225, 20.154], [1.339, 3.098, 17.901], [7.376, 10.153, 17.925], [0.336, 3.088, 19.75], [3.062, 10.065, 22.035], [8.311, 10.066, 22.038], [5.83, 8.314, 23.799], [4.404, 9.711, 16.041], [10.332, 3.066, 16.521], [9.297, 1.472, 16.486], [9.423, 3.12, 18.277], [4.677, 6.189, 15.696], [3.441, 8.132, 16.182], [9.724, 1.08, 19.637], [6.022, 9.316, 15.358], [1.092, 3.579, 15.203], [4.526, 9.824, 17.923], [6.306, 5.31, 14.626], [9.099, 8.515, 16.439], [0.44, 4.209, 10.128], [8.127, 4.852, 18.388], [9.361, 4.644, 16.226], [1.769, 9.88, 18.154], [8.945, 8.635, 11.882], [7.93, 10.238, 15.576], [3.025, 1.313, 17.997], [1.672, 7.215, 12.502], [3.854, 4.866, 11.847]]}, "structure_after_r2SCAN": {"cell_angstrom": [10.5, 10.5, 29.0], "elements": "O O O Si O Si Si Si Si O O O Si O O Si O O Si O Si O O Si O Si O Si O Si O O O O O Si O O Si O Si O O O O O O Si O O O O O O O Si O Si Si Si Si O Si O O O O O Si O O O O Hf O Hf Hf O O O O O O O O O Hf Hf O O O Hf O Hf O O O O Hf O Hf O O O Hf O Hf Hf O O O O Hf Hf Hf O Hf Hf O Hf O O O Hf Hf Hf O O O Hf O Hf O O O O O O O O Hf O O O Ti Ti O O Sm O O O O O O O O Sm O O O Sm Sm Sm Sm", "tags": "101001111001011111000011000010001111110101010010000100011110101101010100221221221222211121211122222122112111212212211112111122121221112121111222111111111111111111111", "positions_angstrom": [[2.978, 5.367, 9.926], [8.64, 5.703, 7.43], [2.284, 9.833, 9.036], [5.654, 4.928, 6.62], [6.681, 10.021, 8.729], [6.084, 0.997, 9.005], [0.65, 4.023, 11.786], [2.858, 4.915, 14.967], [1.694, 4.867, 9.143], [6.353, 4.644, 8.066], [8.553, 8.902, 7.311], [0.66, 2.444, 12.127], [1.719, 0.686, 8.411], [8.373, 0.538, 12.152], [5.628, 3.746, 10.678], [9.393, 10.103, 11.312], [4.777, 0.842, 9.963], [0.466, -0.055, 11.662], [2.967, 1.622, 5.841], [2.766, 3.223, 5.53], [8.082, 9.222, 8.809], [2.188, 3.916, 7.899], [7.844, 7.831, 9.65], [1.395, 1.286, 11.299], [8.873, 7.211, 5.282], [7.969, 4.474, 8.276], [9.904, 9.843, 5.27], [2.728, 4.519, 6.484], [1.905, 4.878, 12.366], [0.227, 0.651, 5.811], [0.451, 7.987, 6.652], [4.494, 1.259, 5.348], [7.629, 3.059, 12.184], [9.154, 10.084, 9.71], [8.171, 4.313, 9.865], [2.72, 8.3, 9.298], [1.311, 1.555, 9.711], [6.269, 8.536, 11.614], [8.563, 2.838, 5.888], [2.956, 1.454, 11.769], [8.208, 5.837, 5.859], [7.2, 1.864, 9.818], [2.876, 1.287, 7.436], [5.696, 1.285, 12.385], [8.455, 3.114, 7.502], [5.592, 3.574, 5.754], [7.455, 1.488, 14.384], [9.53, 8.482, 6.098], [0.432, 0.506, 7.427], [6.58, 5.996, 5.812], [1.726, 0.815, 5.149], [1.729, 7.812, 10.483], [4.114, 5.325, 6.745], [0.811, 6.047, 8.438], [7.326, 1.817, 5.473], [7.67, 7.794, 11.261], [4.072, 9.764, 12.055], [4.418, 0.761, 11.537], [4.662, 8.404, 11.42], [1.43, 6.865, 7.186], [7.261, 1.58, 12.817], [1.761, 5.754, 6.035], [7.135, 3.287, 10.62], [9.868, 4.622, 12.507], [8.563, 4.352, 5.203], [4.004, 7.198, 12.269], [5.712, 1.647, 7.587], [4.267, 8.266, 9.859], [5.797, 2.002, 6.016], [7.545, 6.369, 11.983], [2.737, 7.598, 7.816], [9.898, 2.016, 5.507], [9.125, 3.176, 21.896], [10.599, 10.175, 23.281], [4.112, 5.133, 13.972], [10.6, 3.175, 23.281], [2.761, 8.425, 22.178], [7.792, 8.513, 19.979], [1.394, 4.923, 23.648], [3.874, 6.675, 21.893], [7.563, 2.999, 18.047], [6.595, 6.677, 21.699], [9.453, 1.427, 23.709], [4.202, 4.925, 23.707], [9.123, 6.678, 21.897], [5.158, 5.016, 19.906], [6.232, 3.188, 19.58], [10.711, 6.73, 15.821], [1.394, 8.426, 23.651], [1.902, 6.305, 14.859], [6.594, 10.176, 21.7], [6.42, 10.174, 19.555], [4.897, 3.369, 18.065], [1.056, 6.694, 19.578], [1.348, 3.175, 21.693], [6.643, 1.425, 23.656], [3.877, 3.176, 21.892], [9.454, 8.428, 23.71], [5.348, 3.174, 23.283], [4.27, 0.806, 15.694], [8.012, 1.427, 22.185], [4.201, 1.426, 23.706], [5.204, 8.452, 19.78], [2.424, 6.72, 18.114], [8.013, 4.926, 22.183], [3.696, 5.073, 16.341], [6.342, 6.693, 19.602], [1.366, 10.192, 19.643], [1.345, 10.174, 21.694], [7.644, 4.971, 20.025], [1.346, 6.676, 21.694], [9.455, 4.928, 23.708], [8.995, 8.364, 18.17], [8.01, 8.427, 22.186], [2.764, 4.924, 22.178], [5.019, 6.604, 17.956], [3.746, 4.968, 18.381], [3.756, 8.344, 18.28], [10.483, 4.979, 19.781], [5.345, 10.175, 23.284], [2.521, 8.392, 20.074], [10.52, 8.61, 19.474], [2.466, 4.828, 20.0], [8.458, 5.521, 13.491], [2.762, 1.426, 22.177], [10.599, 6.676, 23.28], [10.279, 6.712, 17.867], [6.643, 4.925, 23.653], [2.459, 1.488, 20.017], [5.346, 6.674, 23.283], [6.598, 3.175, 21.699], [8.939, 1.56, 18.244], [9.793, 6.877, 14.077], [7.601, 6.918, 17.958], [4.201, 8.425, 23.705], [5.298, 1.332, 19.63], [1.394, 1.426, 23.648], [7.823, 1.307, 20.006], [2.104, 3.227, 17.778], [8.117, 10.231, 17.723], [1.098, 3.188, 19.598], [3.873, 10.176, 21.893], [9.122, 10.176, 21.896], [6.642, 8.425, 23.658], [5.093, 9.779, 15.903], [11.099, 3.133, 16.365], [10.028, 1.588, 16.241], [10.191, 3.183, 18.094], [5.42, 6.433, 15.613], [4.023, 8.314, 16.123], [10.499, 1.166, 19.439], [6.66, 9.14, 15.227], [1.901, 3.594, 15.09], [5.283, 9.941, 17.772], [7.336, 5.4, 15.115], [9.818, 8.567, 16.246], [0.642, 4.179, 10.177], [8.826, 4.948, 18.103], [10.177, 4.758, 16.021], [2.496, 9.975, 18.02], [8.998, 8.595, 11.865], [8.574, 10.27, 15.276], [3.797, 1.448, 17.813], [1.656, 7.09, 12.48], [4.168, 4.951, 11.675]]}, "notes_on_the_results": {"known_limit": "Where our DFT code holds a lanthanide's 4f shell in the core, it uses pslibrary's PAW files with an added f projector. That projector was set by agreement with VASP, so a repeat in VASP isn't wholly independent. "}, "run_times": ["melt and quench of 2 cells with the learned potential PET-MAD, 64 runs (165 atoms): 2,816 to 5,030 s each on 4 vCPUs (AMD EPYC, Intel Xeon).", "r²SCAN relaxation in our DFT code, 128 runs (165 atoms): 167 to 1,316 s each on 16 vCPUs (AMD EPYC, Intel Xeon).", "HSE06 single point in our DFT code, 4 runs (165 atoms): 504 to 948 s each on 16 vCPUs (AMD EPYC, Intel Xeon)."]}